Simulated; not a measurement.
{"formula": "Ca2Au3ZnAl4", "space_group": "P-4m2", "property": "Mössbauer parameters", "of": {"nucleus": "197Au"}, "method": {"name": "r²SCAN", "program": "dft", "known_error": "Those of linear gold(I) were 11 to 38% too small, and those of square-planar gold(III) up to 1.9 mm/s off, most of all where the measured one is near zero."}, "notes": ["Spin–orbit coupling is left out, which can move the gradients at and beside Au. In our tests it moved some heavy elements' by next to nothing, and Bi's in Bi₂Se₃ by over half.", "The line was fitted to shifts from −1.47 to +2.45 mm/s, so one outside that range may be further off."], "caution": "Some of these results are doubtful; see the notes after them.", "structure": {"cell": {"a": 4.303, "c": 10.723}, "sites": [["Ca", "2g", 0, 0.5, 0.2472], ["Au", "1a", 0, 0, 0], ["Au", "2g", 0, 0.5, 0.6334], ["Zn", "1b", 0.5, 0.5, 0], ["Al", "1c", 0.5, 0.5, 0.5], ["Al", "1d", 0, 0, 0.5], ["Al", "2g", 0, 0.5, 0.8678]], "relaxed_in": "r²SCAN", "starting_structure": "a calculated one from the Alexandria database"}, "values": {"sites": {"Au1": {"isomer_shift_mm_per_s": null, "quadrupole_splitting_mm_per_s": -0.5, "Vzz_1e21_V_per_m2": -4.76, "asymmetry": 0, "Vzz_axis": "along c"}, "Au2": {"isomer_shift_mm_per_s": null, "quadrupole_splitting_mm_per_s": 0.12}}}, "ground_state": {"method": "r²SCAN", "program": "dft", "energy_above_hull_meV_per_atom": 20, "magnetic_order": "none"}, "notes_on_the_results": {"notes": ["The parameters are for atoms at rest. Velocities are for the γ ray of 77.3 keV. The splitting has the sign of eQVzz, for the ground level's tabulated quadrupole moment Q of +547 mb (Stone, IAEA, INDC(NDS)-0833, 2021). A site's number counts its element's sites in the structure's order.", "At Au1 the isomer shift comes out as +4.54 mm/s.", "At Au1, a coarser mesh of k-points changes the quadrupole splitting by 0.03 mm/s.", "At Au2 the isomer shift comes out as +5.86 mm/s.", "At Au2, a coarser mesh of k-points changes the quadrupole splitting by 0.06 mm/s.", "So its gradient, in 10²¹ V/m², isn't given as a value: Vzz = +1.03 at right angles to c and η = 0.82.", "By Löwdin's projections in the DFT code, Au1's d orbitals hold 9.61 electrons, and dxy + dx²−y² − (dxz + dyz)/2 − dz² is +0.01, with z along the axis of Vzz; Au2's d orbitals hold 9.57 electrons, and dxy + dx²−y² − (dxz + dyz)/2 − dz² is 0.00, with z along the axis of Vzz. These counts move charge from anions to cations, so they compare only between sites with like neighbours, and to about 0.03 electron. A positive imbalance makes Vzz more positive, but uneven p orbitals, which aren't counted, often outweigh it.", "The isomer shift is against a source in Pt, from the density at the nucleus by a straight line that is fitted to the measured shifts of 12 sites. It misses those by nearly a fifth of their range, so the shift isn't given as a value."]}, "run_times": {"this_property": ["r²SCAN single point with electric field gradients (10 atoms, 1,960 k-points): 65 s on 4 vCPUs (Intel Xeon).", "r²SCAN single point with electric field gradients on a coarser k-mesh as a check (10 atoms, 968 k-points): 2.3 min on 4 vCPUs (Intel Xeon).", "r²SCAN single point (10 atoms, 432 k-points): 23 s on 4 vCPUs (AMD EPYC).", "Together these used 15 vCPU-minutes."]}}